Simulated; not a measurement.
{"series": "exchange with a surface group, as the face changes (reaction: GeH₃SiH₃(g) + H* → GeH₃* + SiH₄(g); crystal: Si; cover of the other sites: H; at a surface Si atom)", "what_changes": "the face", "about": "These values are gathered from the members' own records, and the series may have further members that aren't given here. A pair of members is compared in the methods that have both. The methods disagree on it if two put it in opposite orders, each by more than any stated margin, and it's otherwise too close to tell if one is within that margin. Signs are counted likewise. A percentage is null where the mean size is within the margin. Agreement between methods doesn't show that they're right.", "quantities": [{"quantity": "the barrier from the lowest earlier minimum on the surface to the saddle, in eV", "methods_and_checks": ["Plane-wave PAW DFT on slabs in VASP 6.6.1, with no zero-point terms. A learned potential proposed the structures, r²SCAN+rVV10 converged them, and any other method is a single point on those. This sort of step hasn't been checked against measurements. Where 17 of our saddles' energies from the gas were set against experiments, mostly for small molecules on silicon and metals, r²SCAN+rVV10 was off by 0.38 eV on average (70% of their mean size), and too low in 16. On the same structures the error was 0.30 eV (55%) in rev-vdW-DF2, 0.28 eV (51%) in RPBE. These checks, and any counts of repeated searches, are from calculations in our DFT code, another code. On our DFT code's structures for 81 cases, VASP's barriers and energies differed from that code's by a mean 0.016 eV in r²SCAN+rVV10 (1.4% of their mean size), by 0.009 eV or less in HSE06-D3(BJ) and RPBE (under 1%), and by 0.031 eV in rev-vdW-DF2 (3%). In the 38 quickest of 64 cases that were repeated whole, r²SCAN+rVV10's values differed by a median 0.013 eV (1%). But three of those searches ended with another path or site, and had values up to fourfold, or 1.5 eV, apart. RPBE has no dispersion term, so can put a state that dispersion binds, as it does a large adsorbed molecule, far too high. The methods' agreement is therefore also counted without it. A value “on a cluster” is a hybrid's on the slab, corrected to the named method on a cluster that is cut from it, and so isn't independent of that hybrid's."], "members": [{"member": "(001)-2×1", "r²SCAN+rVV10": 1.56, "CCSD(T) on a cluster": 1.73, "HSE06-D3(BJ)": 1.66, "rev-vdW-DF2": 1.46, "RPBE": 1.28, "ωB97M-V on a cluster": 1.71}, {"member": "(110)", "note": "Only a part of the step has a saddle."}, {"member": "(111)", "note": "Its own record lists a doubt.", "r²SCAN+rVV10": 1.46, "CCSD(T) on a cluster": 1.59, "HSE06-D3(BJ)": 1.51, "rev-vdW-DF2": 1.38, "RPBE": 1.52, "ωB97M-V on a cluster": 1.55}], "agreement": {"margin": 0.03, "all methods but CCSD(T) on a cluster and RPBE and ωB97M-V on a cluster": {"on_each_member's_sign": {"agree": 2, "disagree": 0}, "on_each_pair's_order": {"agree": 1, "disagree": 0}}, "all methods": {"on_each_member's_sign": {"agree": 2, "disagree": 0}, "on_each_pair's_order": {"agree": 0, "disagree": 1}}, "HSE06-D3(BJ) against r²SCAN+rVV10": {"on_each_member's_sign": {"agree": 2, "disagree": 0}, "on_each_pair's_order": {"agree": 1, "disagree": 0}, "mean_difference": 0.075, "mean_absolute_difference_as_percent_of_the_mean_size": 5.0, "mean_absolute_difference_in_changes_between_members_as_percent_of_their_mean_size": 50.0}, "rev-vdW-DF2 against r²SCAN+rVV10": {"on_each_member's_sign": {"agree": 2, "disagree": 0}, "on_each_pair's_order": {"agree": 1, "disagree": 0}, "mean_difference": -0.09, "mean_absolute_difference_as_percent_of_the_mean_size": 6.0, "mean_absolute_difference_in_changes_between_members_as_percent_of_their_mean_size": 20.0}, "CCSD(T) on a cluster against r²SCAN+rVV10": {"on_each_member's_sign": {"agree": 2, "disagree": 0}, "on_each_pair's_order": {"agree": 1, "disagree": 0}, "mean_difference": 0.15, "mean_absolute_difference_as_percent_of_the_mean_size": 9.9, "mean_absolute_difference_in_changes_between_members_as_percent_of_their_mean_size": 40.0}, "RPBE against r²SCAN+rVV10": {"on_each_member's_sign": {"agree": 2, "disagree": 0}, "on_each_pair's_order": {"agree": 0, "disagree": 1}, "mean_difference": -0.11, "mean_absolute_difference_as_percent_of_the_mean_size": 11.3, "mean_absolute_difference_in_changes_between_members_as_percent_of_their_mean_size": 340.0}, "ωB97M-V on a cluster against r²SCAN+rVV10": {"on_each_member's_sign": {"agree": 2, "disagree": 0}, "on_each_pair's_order": {"agree": 1, "disagree": 0}, "mean_difference": 0.12, "mean_absolute_difference_as_percent_of_the_mean_size": 7.9, "mean_absolute_difference_in_changes_between_members_as_percent_of_their_mean_size": 60.0}}}, {"quantity": "the largest rise on the whole way from the reactants to the products, any desorption included, in eV", "methods_and_checks": ["Plane-wave PAW DFT on slabs in VASP 6.6.1, with no zero-point terms. A learned potential proposed the structures, r²SCAN+rVV10 converged them, and any other method is a single point on those. This sort of step hasn't been checked against measurements. Where 17 of our saddles' energies from the gas were set against experiments, mostly for small molecules on silicon and metals, r²SCAN+rVV10 was off by 0.38 eV on average (70% of their mean size), and too low in 16. On the same structures the error was 0.30 eV (55%) in rev-vdW-DF2, 0.28 eV (51%) in RPBE. These checks, and any counts of repeated searches, are from calculations in our DFT code, another code. On our DFT code's structures for 81 cases, VASP's barriers and energies differed from that code's by a mean 0.016 eV in r²SCAN+rVV10 (1.4% of their mean size), by 0.009 eV or less in HSE06-D3(BJ) and RPBE (under 1%), and by 0.031 eV in rev-vdW-DF2 (3%). In the 38 quickest of 64 cases that were repeated whole, r²SCAN+rVV10's values differed by a median 0.013 eV (1%). But three of those searches ended with another path or site, and had values up to fourfold, or 1.5 eV, apart. RPBE has no dispersion term, so can put a state that dispersion binds, as it does a large adsorbed molecule, far too high. The methods' agreement is therefore also counted without it. A value “on a cluster” is a hybrid's on the slab, corrected to the named method on a cluster that is cut from it, and so isn't independent of that hybrid's."], "members": [{"member": "(001)-2×1", "r²SCAN+rVV10": 1.56, "CCSD(T) on a cluster": 1.73, "HSE06-D3(BJ)": 1.66, "rev-vdW-DF2": 1.46, "RPBE": 1.65, "ωB97M-V on a cluster": 1.71}, {"member": "(110)", "note": "Its own record lists a doubt. One of its bonds parts where no saddle was located, so its value may be too low.", "r²SCAN+rVV10": 1.45, "CCSD(T) on a cluster": 1.58, "HSE06-D3(BJ)": 1.5, "rev-vdW-DF2": 1.36, "RPBE": 1.63, "ωB97M-V on a cluster": 1.54}, {"member": "(111)", "note": "Its own record lists a doubt.", "r²SCAN+rVV10": 1.46, "CCSD(T) on a cluster": 1.59, "HSE06-D3(BJ)": 1.51, "rev-vdW-DF2": 1.38, "RPBE": 1.65, "ωB97M-V on a cluster": 1.55}], "agreement": {"margin": 0.03, "all methods but CCSD(T) on a cluster and RPBE and ωB97M-V on a cluster": {"on_each_member's_sign": {"agree": 3, "disagree": 0}, "on_each_pair's_order": {"agree": 2, "disagree": 0, "too_close_to_tell": 1}}, "all methods": {"on_each_member's_sign": {"agree": 3, "disagree": 0}, "on_each_pair's_order": {"agree": 0, "disagree": 0, "too_close_to_tell": 3}}, "HSE06-D3(BJ) against r²SCAN+rVV10": {"on_each_member's_sign": {"agree": 3, "disagree": 0}, "on_each_pair's_order": {"agree": 2, "disagree": 0, "too_close_to_tell": 1}, "mean_difference": 0.0667, "mean_absolute_difference_as_percent_of_the_mean_size": 4.5, "mean_absolute_difference_in_changes_between_members_as_percent_of_their_mean_size": 45.5}, "rev-vdW-DF2 against r²SCAN+rVV10": {"on_each_member's_sign": {"agree": 3, "disagree": 0}, "on_each_pair's_order": {"agree": 2, "disagree": 0, "too_close_to_tell": 1}, "mean_difference": -0.09, "mean_absolute_difference_as_percent_of_the_mean_size": 6.0, "mean_absolute_difference_in_changes_between_members_as_percent_of_their_mean_size": 18.2}, "CCSD(T) on a cluster against r²SCAN+rVV10": {"on_each_member's_sign": {"agree": 3, "disagree": 0}, "on_each_pair's_order": {"agree": 2, "disagree": 0, "too_close_to_tell": 1}, "mean_difference": 0.143, "mean_absolute_difference_as_percent_of_the_mean_size": 9.6, "mean_absolute_difference_in_changes_between_members_as_percent_of_their_mean_size": 36.4}, "RPBE against r²SCAN+rVV10": {"on_each_member's_sign": {"agree": 3, "disagree": 0}, "on_each_pair's_order": {"agree": 0, "disagree": 0, "too_close_to_tell": 3}, "mean_difference": 0.153, "mean_absolute_difference_as_percent_of_the_mean_size": 10.3, "mean_absolute_difference_in_changes_between_members_as_percent_of_their_mean_size": 90.9}, "ωB97M-V on a cluster against r²SCAN+rVV10": {"on_each_member's_sign": {"agree": 3, "disagree": 0}, "on_each_pair's_order": {"agree": 2, "disagree": 0, "too_close_to_tell": 1}, "mean_difference": 0.11, "mean_absolute_difference_as_percent_of_the_mean_size": 7.4, "mean_absolute_difference_in_changes_between_members_as_percent_of_their_mean_size": 54.5}}}, {"quantity": "the saddle's energy from the gas, in eV", "methods_and_checks": ["Plane-wave PAW DFT on slabs in VASP 6.6.1, with no zero-point terms. A learned potential proposed the structures, r²SCAN+rVV10 converged them, and any other method is a single point on those. This sort of step hasn't been checked against measurements. Where 17 of our saddles' energies from the gas were set against experiments, mostly for small molecules on silicon and metals, r²SCAN+rVV10 was off by 0.38 eV on average (70% of their mean size), and too low in 16. On the same structures the error was 0.30 eV (55%) in rev-vdW-DF2, 0.28 eV (51%) in RPBE. These checks, and any counts of repeated searches, are from calculations in our DFT code, another code. On our DFT code's structures for 81 cases, VASP's barriers and energies differed from that code's by a mean 0.016 eV in r²SCAN+rVV10 (1.4% of their mean size), by 0.009 eV or less in HSE06-D3(BJ) and RPBE (under 1%), and by 0.031 eV in rev-vdW-DF2 (3%). In the 38 quickest of 64 cases that were repeated whole, r²SCAN+rVV10's values differed by a median 0.013 eV (1%). But three of those searches ended with another path or site, and had values up to fourfold, or 1.5 eV, apart. RPBE has no dispersion term, so can put a state that dispersion binds, as it does a large adsorbed molecule, far too high. The methods' agreement is therefore also counted without it. A value “on a cluster” is a hybrid's on the slab, corrected to the named method on a cluster that is cut from it, and so isn't independent of that hybrid's."], "members": [{"member": "(001)-2×1", "r²SCAN+rVV10": 1.2, "CCSD(T) on a cluster": 1.24, "HSE06-D3(BJ)": 1.13, "rev-vdW-DF2": 1.08, "RPBE": 1.65, "ωB97M-V on a cluster": 1.21}, {"member": "(110)", "note": "Only a part of the step has a saddle."}, {"member": "(111)", "note": "Its own record lists a doubt.", "r²SCAN+rVV10": 1.25, "CCSD(T) on a cluster": 1.28, "HSE06-D3(BJ)": 1.16, "rev-vdW-DF2": 1.13, "RPBE": 1.65, "ωB97M-V on a cluster": 1.24}], "agreement": {"margin": 0.03, "all methods but CCSD(T) on a cluster and RPBE and ωB97M-V on a cluster": {"on_each_member's_sign": {"agree": 2, "disagree": 0}, "on_each_pair's_order": {"agree": 0, "disagree": 0, "too_close_to_tell": 1}}, "all methods": {"on_each_member's_sign": {"agree": 2, "disagree": 0}, "on_each_pair's_order": {"agree": 0, "disagree": 0, "too_close_to_tell": 1}}, "HSE06-D3(BJ) against r²SCAN+rVV10": {"on_each_member's_sign": {"agree": 2, "disagree": 0}, "on_each_pair's_order": {"agree": 0, "disagree": 0, "too_close_to_tell": 1}, "mean_difference": -0.08, "mean_absolute_difference_as_percent_of_the_mean_size": 6.5, "mean_absolute_difference_in_changes_between_members_as_percent_of_their_mean_size": 40.0}, "rev-vdW-DF2 against r²SCAN+rVV10": {"on_each_member's_sign": {"agree": 2, "disagree": 0}, "on_each_pair's_order": {"agree": 1, "disagree": 0}, "mean_difference": -0.12, "mean_absolute_difference_as_percent_of_the_mean_size": 9.8, "mean_absolute_difference_in_changes_between_members_as_percent_of_their_mean_size": 0.0}, "CCSD(T) on a cluster against r²SCAN+rVV10": {"on_each_member's_sign": {"agree": 2, "disagree": 0}, "on_each_pair's_order": {"agree": 1, "disagree": 0}, "mean_difference": 0.035, "mean_absolute_difference_as_percent_of_the_mean_size": 2.9, "mean_absolute_difference_in_changes_between_members_as_percent_of_their_mean_size": 20.0}, "RPBE against r²SCAN+rVV10": {"on_each_member's_sign": {"agree": 2, "disagree": 0}, "on_each_pair's_order": {"agree": 0, "disagree": 0, "too_close_to_tell": 1}, "mean_difference": 0.425, "mean_absolute_difference_as_percent_of_the_mean_size": 34.7, "mean_absolute_difference_in_changes_between_members_as_percent_of_their_mean_size": 100.0}, "ωB97M-V on a cluster against r²SCAN+rVV10": {"on_each_member's_sign": {"agree": 2, "disagree": 0}, "on_each_pair's_order": {"agree": 0, "disagree": 0, "too_close_to_tell": 1}, "mean_difference": 0.0, "mean_absolute_difference_as_percent_of_the_mean_size": 0.8, "mean_absolute_difference_in_changes_between_members_as_percent_of_their_mean_size": 40.0}}}, {"quantity": "the adsorption energy, in eV", "methods_and_checks": ["Plane-wave PAW DFT on slabs in VASP 6.6.1, with no zero-point terms. A learned potential proposed the structures, r²SCAN+rVV10 converged them, and any other method is a single point on those. This sort of step hasn't been checked against measurements. Where 17 of our saddles' energies from the gas were set against experiments, mostly for small molecules on silicon and metals, r²SCAN+rVV10 was off by 0.38 eV on average (70% of their mean size), and too low in 16. On the same structures the error was 0.30 eV (55%) in rev-vdW-DF2, 0.28 eV (51%) in RPBE. These checks, and any counts of repeated searches, are from calculations in our DFT code, another code. On our DFT code's structures for 81 cases, VASP's barriers and energies differed from that code's by a mean 0.016 eV in r²SCAN+rVV10 (1.4% of their mean size), by 0.009 eV or less in HSE06-D3(BJ) and RPBE (under 1%), and by 0.031 eV in rev-vdW-DF2 (3%). In the 38 quickest of 64 cases that were repeated whole, r²SCAN+rVV10's values differed by a median 0.013 eV (1%). But three of those searches ended with another path or site, and had values up to fourfold, or 1.5 eV, apart. RPBE has no dispersion term, so can put a state that dispersion binds, as it does a large adsorbed molecule, far too high. The methods' agreement is therefore also counted without it. A value “on a cluster” is a hybrid's on the slab, corrected to the named method on a cluster that is cut from it, and so isn't independent of that hybrid's."], "members": [{"member": "(001)-2×1", "r²SCAN+rVV10": -0.36, "CCSD(T) on a cluster": -0.49, "HSE06-D3(BJ)": -0.53, "rev-vdW-DF2": -0.38, "RPBE": 0.37, "ωB97M-V on a cluster": -0.5}, {"member": "(110)", "note": "Its own record lists a doubt.", "r²SCAN+rVV10": -0.23, "CCSD(T) on a cluster": -0.31, "HSE06-D3(BJ)": -0.34, "rev-vdW-DF2": -0.26, "RPBE": 0.12, "ωB97M-V on a cluster": -0.31}, {"member": "(111)", "note": "Its own record lists a doubt.", "r²SCAN+rVV10": -0.21, "CCSD(T) on a cluster": -0.31, "HSE06-D3(BJ)": -0.34, "rev-vdW-DF2": -0.25, "RPBE": 0.12, "ωB97M-V on a cluster": -0.31}], "agreement": {"margin": 0.03, "all methods but CCSD(T) on a cluster and RPBE and ωB97M-V on a cluster": {"on_each_member's_sign": {"agree": 3, "disagree": 0}, "on_each_pair's_order": {"agree": 2, "disagree": 0, "too_close_to_tell": 1}}, "all methods": {"on_each_member's_sign": {"agree": 0, "disagree": 3}, "on_each_pair's_order": {"agree": 0, "disagree": 2, "too_close_to_tell": 1}}, "HSE06-D3(BJ) against r²SCAN+rVV10": {"on_each_member's_sign": {"agree": 3, "disagree": 0}, "on_each_pair's_order": {"agree": 2, "disagree": 0, "too_close_to_tell": 1}, "mean_difference": -0.137, "mean_absolute_difference_as_percent_of_the_mean_size": 51.3, "mean_absolute_difference_in_changes_between_members_as_percent_of_their_mean_size": 40.0}, "rev-vdW-DF2 against r²SCAN+rVV10": {"on_each_member's_sign": {"agree": 3, "disagree": 0}, "on_each_pair's_order": {"agree": 2, "disagree": 0, "too_close_to_tell": 1}, "mean_difference": -0.03, "mean_absolute_difference_as_percent_of_the_mean_size": 11.3, "mean_absolute_difference_in_changes_between_members_as_percent_of_their_mean_size": 13.3}, "CCSD(T) on a cluster against r²SCAN+rVV10": {"on_each_member's_sign": {"agree": 3, "disagree": 0}, "on_each_pair's_order": {"agree": 2, "disagree": 0, "too_close_to_tell": 1}, "mean_difference": -0.103, "mean_absolute_difference_as_percent_of_the_mean_size": 38.8, "mean_absolute_difference_in_changes_between_members_as_percent_of_their_mean_size": 33.3}, "RPBE against r²SCAN+rVV10": {"on_each_member's_sign": {"agree": 0, "disagree": 3}, "on_each_pair's_order": {"agree": 0, "disagree": 2, "too_close_to_tell": 1}, "mean_difference": 0.47, "mean_absolute_difference_as_percent_of_the_mean_size": 176.2, "mean_absolute_difference_in_changes_between_members_as_percent_of_their_mean_size": 266.7}, "ωB97M-V on a cluster against r²SCAN+rVV10": {"on_each_member's_sign": {"agree": 3, "disagree": 0}, "on_each_pair's_order": {"agree": 2, "disagree": 0, "too_close_to_tell": 1}, "mean_difference": -0.107, "mean_absolute_difference_as_percent_of_the_mean_size": 40.0, "mean_absolute_difference_in_changes_between_members_as_percent_of_their_mean_size": 40.0}}}, {"quantity": "the reaction energy, in eV", "methods_and_checks": ["Plane-wave PAW DFT on slabs in VASP 6.6.1, with no zero-point terms. A learned potential proposed the structures, r²SCAN+rVV10 converged them, and any other method is a single point on those. This sort of step hasn't been checked against measurements. Where 17 of our saddles' energies from the gas were set against experiments, mostly for small molecules on silicon and metals, r²SCAN+rVV10 was off by 0.38 eV on average (70% of their mean size), and too low in 16. On the same structures the error was 0.30 eV (55%) in rev-vdW-DF2, 0.28 eV (51%) in RPBE. These checks, and any counts of repeated searches, are from calculations in our DFT code, another code. On our DFT code's structures for 81 cases, VASP's barriers and energies differed from that code's by a mean 0.016 eV in r²SCAN+rVV10 (1.4% of their mean size), by 0.009 eV or less in HSE06-D3(BJ) and RPBE (under 1%), and by 0.031 eV in rev-vdW-DF2 (3%). In the 38 quickest of 64 cases that were repeated whole, r²SCAN+rVV10's values differed by a median 0.013 eV (1%). But three of those searches ended with another path or site, and had values up to fourfold, or 1.5 eV, apart. RPBE has no dispersion term, so can put a state that dispersion binds, as it does a large adsorbed molecule, far too high. The methods' agreement is therefore also counted without it. A value “on a cluster” is a hybrid's on the slab, corrected to the named method on a cluster that is cut from it, and so isn't independent of that hybrid's."], "members": [{"member": "(001)-2×1", "r²SCAN+rVV10": -0.29, "CCSD(T) on a cluster": -0.4, "HSE06-D3(BJ)": -0.39, "rev-vdW-DF2": -0.32, "RPBE": -0.09, "ωB97M-V on a cluster": -0.37}, {"member": "(110)", "note": "Its own record lists a doubt.", "r²SCAN+rVV10": -0.2, "CCSD(T) on a cluster": -0.31, "HSE06-D3(BJ)": -0.31, "rev-vdW-DF2": -0.22, "RPBE": 0.1, "ωB97M-V on a cluster": -0.3}, {"member": "(111)", "note": "Its own record lists a doubt.", "r²SCAN+rVV10": -0.3, "CCSD(T) on a cluster": -0.42, "HSE06-D3(BJ)": -0.42, "rev-vdW-DF2": -0.33, "RPBE": -0.05, "ωB97M-V on a cluster": -0.4}], "agreement": {"margin": 0.03, "all methods but CCSD(T) on a cluster and RPBE and ωB97M-V on a cluster": {"on_each_member's_sign": {"agree": 3, "disagree": 0}, "on_each_pair's_order": {"agree": 2, "disagree": 0, "too_close_to_tell": 1}}, "all methods": {"on_each_member's_sign": {"agree": 2, "disagree": 1}, "on_each_pair's_order": {"agree": 2, "disagree": 0, "too_close_to_tell": 1}}, "HSE06-D3(BJ) against r²SCAN+rVV10": {"on_each_member's_sign": {"agree": 3, "disagree": 0}, "on_each_pair's_order": {"agree": 2, "disagree": 0, "too_close_to_tell": 1}, "mean_difference": -0.11, "mean_absolute_difference_as_percent_of_the_mean_size": 41.8, "mean_absolute_difference_in_changes_between_members_as_percent_of_their_mean_size": 20.0}, "rev-vdW-DF2 against r²SCAN+rVV10": {"on_each_member's_sign": {"agree": 3, "disagree": 0}, "on_each_pair's_order": {"agree": 2, "disagree": 0, "too_close_to_tell": 1}, "mean_difference": -0.0267, "mean_absolute_difference_as_percent_of_the_mean_size": 10.1, "mean_absolute_difference_in_changes_between_members_as_percent_of_their_mean_size": 10.0}, "CCSD(T) on a cluster against r²SCAN+rVV10": {"on_each_member's_sign": {"agree": 3, "disagree": 0}, "on_each_pair's_order": {"agree": 2, "disagree": 0, "too_close_to_tell": 1}, "mean_difference": -0.113, "mean_absolute_difference_as_percent_of_the_mean_size": 43.0, "mean_absolute_difference_in_changes_between_members_as_percent_of_their_mean_size": 10.0}, "RPBE against r²SCAN+rVV10": {"on_each_member's_sign": {"agree": 2, "disagree": 1}, "on_each_pair's_order": {"agree": 2, "disagree": 0, "too_close_to_tell": 1}, "mean_difference": 0.25, "mean_absolute_difference_as_percent_of_the_mean_size": 94.9, "mean_absolute_difference_in_changes_between_members_as_percent_of_their_mean_size": 100.0}, "ωB97M-V on a cluster against r²SCAN+rVV10": {"on_each_member's_sign": {"agree": 3, "disagree": 0}, "on_each_pair's_order": {"agree": 2, "disagree": 0, "too_close_to_tell": 1}, "mean_difference": -0.0933, "mean_absolute_difference_as_percent_of_the_mean_size": 35.4, "mean_absolute_difference_in_changes_between_members_as_percent_of_their_mean_size": 20.0}}}]}